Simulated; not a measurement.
{"formula": "Eu2Mo3O12", "space_group": "C2/c", "property": "orbital make-up of the electronic states", "method": {"name": "r²SCAN, with Löwdin's projections of the states", "program": "our DFT code", "known_error": "In our tests on 61 crystals, our DFT code and VASP agreed within 0.05 eV on a centre and 1 point on a share nine times in ten, but another choice of orbitals often changes a share by 10 to 60% of itself, and typically moves a centre by 0.1 eV, or by 0.3 for an early metal's d and 0.7 for a metal's p."}, "notes": ["Our DFT code projects the states on free atoms' orbitals, made orthogonal by Löwdin's method, and our own script averages over energy, so counts and shares are approximate.", "A shell's centre is the mean energy of the middle 80% of its filled states, over all its element's atoms, and its marks are the means around their 10% and 90% points. Its count includes its share of the bonds, so a formally empty shell has one too.", "What a shell has below the lowest energy that is counted, as in the 2s bands of N, O and F, is left out, so its count can be short.", "Energies are from the valence-band top, and states are counted down to −12 eV. A shell may have gaps between its marks, so its centre is a mean and needn't be a level. Weight in a distant band can pull a mark far out, and the centre too.", "The shares of the highest filled and the lowest empty state are means over any states that are degenerate with them. Those within 0.3 eV can differ, since a flatter band nearby can outweigh that state.", "The rest of the states lies in shells that aren't named, such as most elements' outer s, or in no orbital, as between the atoms. Most metals' empty p shells aren't projected on, so their neighbours' counts and shares take in part of that weight.", "The d shell of Eu is wide enough to take in part of the neighbours' states, so its weight in the filled states can be too high.", "These states are calculated without spin–orbit coupling, which would split Eu 4f.", "The remaining notes are on the crystal's structure and ground state.", "r²SCAN puts Eu's filled 4f levels too high, which narrows the gap of a compound of divalent Eu or closes it, and its volume can be 5% too small. It also binds trivalent Eu too weakly, by about 0.6 eV for each Eu atom beyond its usual error, in our test against measurement.", "Beside the open 4f shell of trivalent Ce, Eu or Yb, the gap in r²SCAN usually opens at the 4f levels, and was 4 to 8 times too narrow in our tests on five oxides.", "r²SCAN can choose the wrong magnetic order, or give one to a crystal that really has none."], "caution": "The crystal's structure or ground state is in some doubt; see the notes after the results.", "values": {"filled_shells": {"Eu 5d": {"electrons_per_atom": 1.1, "centre_eV": -3.08, "lower_mark_eV": -4.6, "upper_mark_eV": -1.0}, "Eu 4f": {"electrons_per_atom": 6.2, "centre_eV": -0.91, "lower_mark_eV": -1.8, "upper_mark_eV": -0.3}, "Mo 4d": {"electrons_per_atom": 3.4, "centre_eV": -3.88, "lower_mark_eV": -4.7, "upper_mark_eV": -2.6}, "O 2p": {"electrons_per_atom": 4.7, "centre_eV": -2.13, "lower_mark_eV": -4.3, "upper_mark_eV": -0.4}}, "shares_within_0.3_eV_of_the_valence_band_top_percent": {"O 2p": 70, "Eu 4f": 27, "Mo 4d": 1, "Eu 5d": 1, "the rest": 2}, "shares_within_0.3_eV_of_the_conduction_band_bottom_percent": {"Eu 4f": 87, "O 2p": 10, "Mo 4d": 1, "the rest": 2}, "shares_of_the_highest_filled_state_percent": {"O 2p": 80, "Eu 4f": 17, "the rest": 2}, "shares_of_the_lowest_empty_state_percent": {"Eu 4f": 91, "O 2p": 5, "Mo 4d": 1, "the rest": 2}, "other_spins_edge_below_the_valence_band_top_eV": 0.14, "other_spins_edge_above_the_conduction_band_bottom_eV": 3.16, "top_and_bottom_have_opposite_spins": false}, "structure": {"cell": {"a": 7.437, "b": 11.438, "c": 11.746, "beta": 108.61}, "sites": [["Eu", "8f", 0.1704, 0.1261, 0.0886], ["Mo", "4e", 0, 0.8762, 0.25], ["Mo", "8f", 0.1628, 0.3755, 0.5748], ["O", "8f", 0.0131, 0.0436, 0.8853], ["O", "8f", 0.0562, 0.291, 0.9545], ["O", "8f", 0.1243, 0.2032, 0.4013], ["O", "8f", 0.1471, 0.4741, 0.457], ["O", "8f", 0.2021, 0.45, 0.7119], ["O", "8f", 0.1993, 0.2136, 0.7807]], "relaxed_in": "r²SCAN", "starting_structure": "a measured one from the Crystallography Open Database"}, "ground_state": {"method": "r²SCAN", "program": "our DFT code", "energy_above_hull_meV_per_atom": 0, "magnetic_order": "ferromagnetic", "kind_of_order_is_decided_in_this_method": false}, "notes_on_the_results": {"notes": ["The remaining notes are on the crystal's structure and ground state.", "Its Eu has a moment of about 6 μB, which marks it as trivalent, or nearly so. The real trivalent ion has no moment in its ground state, since its orbital moment, which is left out here, cancels its spin. r²SCAN also puts its one empty majority-spin 4f level at or just above the Fermi level, which closes any real gap or makes it far too narrow.", "The magnetic order is undecided, since the lowest states are too close to rank with confidence."]}, "run_times": {"this_property": ["Our DFT code, r²SCAN single point with density of states (34 atoms, 75 k-points, 405-point k-mesh for the density of states, spin-polarised): 3.9 min on 16 vCPUs (AMD EPYC)."]}}